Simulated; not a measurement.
{"material": "amorphous SiO₂/largely crystalline HfO₂ with an oxide layer of 75% Zr and 25% Hg", "family": "dipole layers between amorphous silica and largely crystalline hafnia", "design": {"dopant": "Zr", "codopant": "Hg", "share": 25}, "added_cations_1e14_per_cm2": {"Hg": 1.81, "Zr": 5.44}, "method": "Learned potentials made this structure. NEP89 quenched the two films, and PET-MAD relaxed them, and then, with every mass set to 25 u, melted the middle of the stack at 5000 K, held it at 3200 K for 4.5 ps, cooled it to 1400 K in 9 ps and then to 100 K, and relaxed it. r²SCAN at 500 eV (PAW, Γ point, dipole correction) then relaxed it for up to 12 steps, towards 0.12 eV/Å. Atoms tagged 0 stayed where the potentials put them, and those tagged 2 moved as one body. The undoped stacks' and crystalline oxides' values were calculated beforehand in the DFT code, with the same PAW files. A threshold shift is the vacuum step of a blank, which is the same stack with a layer of HfO₂, less this stack's.", "check_against_measurements": "This method missed its check: for six elements, differences between mean shifts were 0.32 V off, where 0.25 was allowed and predicting no change gives 0.44. That supports a large change's direction, and not its size. The other quantities are unchecked. No measured shift was compared for Hg. No measured shift was compared for Zr.", "limits": "There is no silicon channel, gate metal or fixed charge, and the layer was put at the interface by hand. The potentials have no explicit long-range electrostatics. PET-MAD's energies favour large dipoles more than r²SCAN's do, so it probably exaggerates differences between layers. The slab's free faces can set its gap. The melt's height is fixed by an assumed volume for each oxide, which the added thickness mostly repeats.", "note": "This is one small glass. Its step scatters from glass to glass by 0.6 to 1.2 V, depending on the layer, so only the mean of many is a prediction. A state's shares are as the DFT code divides it among the atoms, and another division would give other shares.", "zero_of_the_shifts": "The blank only adds HfO₂ to HfO₂, which should shift nothing, yet its vacuum step lies 0.26 ± 0.05 V from that of the stack with no layer, for an unknown cause. So the zero of these shifts is unsure by about that much, and those from the blank were mostly more negative than the measured ones.", "threshold_shift_of_all_cells_V": {"mean": -0.465, "standard_error": 0.078, "cells": 104, "mean_from_the_stack_with_no_layer": -0.166}, "r2SCAN": {"vacuum_step_hafnia_less_silica_eV": -0.946, "slab_gap_eV": 2.976, "highest_filled_state_shares": {"O": 0.95, "Si": 0.0, "Hf": 0.05, "Hg": 0.0, "Zr": 0.0}, "lowest_empty_state_shares": {"O": 0.49, "Si": 0.01, "Hf": 0.05, "Hg": 0.41, "Zr": 0.03}, "threshold_shift_V": -0.061, "largest_force_left_eV_per_angstrom": 1.315, "dopants": {"Hg": {"effective_coordination_number": 2.2, "oxygen_bond_angstrom": 2.047, "share_of_its_oxygens_on_Si": 0.75, "share_of_its_oxygens_on_Hf": 0.25}, "Zr": {"effective_coordination_number": 4.93, "oxygen_bond_angstrom": 2.074, "share_of_its_oxygens_on_Si": 0.54, "share_of_its_oxygens_on_Hf": 0.38}}, "Si_O_Si_bridges": 39, "oxygens_on_one_Si": 18, "O_O_bonds": 0}, "structure_from_the_learned_potentials": {"cell_angstrom": [10.5, 10.5, 29.0], "elements": "O Si O Si O O O O O O Si O Si O O O O Si O Si O O O Si O O Si O O O O Si Si Si O O Si O Si O O O O O O O Si Si Si O Si O Si Si O Si O O O O Si O Si Si O O O O O O Si O O Hf O O Hf Hf Hf Hf O Hf O O Hf O Hf Hf Hf Hf O Hf O O O Hf O O Hf Hf O O O O O O O O O O O Hf Hf O O O O O Hf O Hf Hf O Hf Hf O O O Hf O O O O O O O Hf O O O O O O O O O O Hg O Zr Zr O Zr O O Zr O Hg O O O O Zr O O Zr", "tags": "0111001110100100101001000110011000001110001100011101000001111011111110112112122221121222211112211221122221221212112122212112111222211211111212111111111111111111111111", "positions_angstrom": [[3.092, 1.121, 7.489], [0.994, 9.178, 10.518], [5.472, 5.692, 9.401], [6.191, 8.305, 10.787], [2.183, 6.984, 5.698], [3.866, 6.94, 7.739], [1.804, 2.222, 9.479], [10.281, 8.279, 9.813], [3.877, 3.374, 10.664], [9.058, 6.115, 8.407], [2.459, 2.664, 10.913], [5.565, 9.463, 7.331], [1.804, 0.98, 8.455], [0.131, 5.717, 10.391], [3.583, 2.873, 5.675], [0.832, 9.074, 6.336], [7.47, 1.795, 10.189], [8.568, 6.41, 6.897], [1.727, 10.105, 9.369], [7.041, 9.083, 7.892], [3.903, 4.361, 7.972], [2.006, 8.054, 11.103], [1.005, 6.893, 8.01], [4.42, 4.039, 6.458], [9.868, 6.897, 6.007], [7.05, 6.941, 11.052], [5.155, 9.975, 13.042], [9.535, 0.22, 5.328], [8.294, 2.97, 7.958], [10.091, 1.092, 19.453], [5.468, 1.074, 12.974], [8.001, 0.454, 5.861], [0.483, 0.132, 6.063], [3.167, 1.306, 5.884], [6.786, 10.088, 5.123], [8.024, 4.979, 6.274], [4.625, 5.233, 13.062], [7.596, 4.454, 10.133], [10.442, 4.329, 11.205], [7.524, 7.674, 7.139], [7.779, 2.079, 5.682], [0.487, 0.898, 7.51], [6.884, 8.978, 9.482], [4.616, 7.938, 10.569], [7.997, 10.326, 7.39], [5.934, 3.531, 6.665], [3.774, 6.914, 6.094], [8.276, 3.062, 9.602], [2.156, 7.856, 15.722], [2.656, 1.454, 11.914], [7.532, 3.424, 6.606], [5.786, 4.862, 11.949], [3.947, 5.738, 8.845], [5.308, 9.598, 5.734], [4.627, 8.132, 5.382], [0.841, 7.464, 6.486], [4.285, 0.281, 5.316], [9.768, 3.216, 10.221], [6.264, 9.273, 12.061], [0.61, 9.996, 11.847], [9.459, 3.516, 16.797], [4.343, 5.45, 5.63], [10.365, 6.76, 9.196], [6.485, 5.482, 10.622], [1.416, 3.728, 11.652], [5.564, 6.002, 14.186], [3.076, 6.756, 15.013], [2.908, 5.986, 10.002], [5.702, 1.544, 16.321], [1.712, 0.873, 5.252], [3.294, 7.143, 11.097], [5.391, 9.528, 14.598], [3.71, 3.09, 21.87], [6.43, 8.196, 18.605], [2.738, 2.978, 18.067], [8.91, 8.336, 23.825], [1.026, 8.42, 18.538], [10.207, 3.085, 23.453], [2.296, 8.338, 22.352], [4.959, 3.086, 23.454], [6.431, 10.086, 22.062], [6.2, 1.263, 18.275], [4.675, 10.371, 17.926], [8.959, 6.585, 21.867], [8.908, 9.874, 19.667], [8.91, 1.338, 23.824], [10.207, 6.585, 23.452], [10.208, 10.085, 23.454], [7.544, 1.336, 22.349], [1.62, 4.724, 17.659], [0.424, 3.553, 19.182], [3.88, 2.996, 19.766], [9.129, 3.733, 15.228], [8.959, 10.084, 21.867], [3.661, 8.339, 23.828], [6.85, 4.903, 18.46], [6.738, 3.264, 14.068], [3.661, 4.842, 23.829], [2.295, 4.839, 22.353], [3.533, 6.633, 19.594], [7.867, 4.546, 20.144], [0.851, 4.836, 23.875], [3.661, 1.339, 23.827], [8.911, 4.837, 23.825], [1.182, 6.588, 22.064], [3.008, 8.298, 17.073], [8.961, 3.086, 21.866], [6.104, 8.335, 23.873], [9.641, 8.773, 17.773], [6.432, 3.085, 22.064], [7.313, 10.057, 18.224], [4.958, 10.085, 23.454], [1.189, 1.664, 18.438], [7.596, 8.447, 20.264], [6.103, 1.335, 23.875], [5.506, 6.17, 19.123], [1.182, 3.086, 22.065], [1.182, 10.088, 22.065], [7.545, 4.836, 22.349], [7.705, 1.392, 20.124], [2.294, 1.337, 22.353], [9.302, 6.996, 16.743], [3.526, 5.553, 17.617], [7.544, 8.336, 22.35], [3.626, 10.119, 19.677], [1.953, 10.29, 18.308], [6.418, 4.985, 16.394], [3.71, 10.087, 21.869], [4.958, 6.585, 23.453], [6.431, 6.585, 22.062], [3.71, 6.589, 21.869], [10.462, 8.777, 20.107], [3.64, 9.635, 12.678], [0.853, 8.336, 23.877], [7.792, 6.716, 18.042], [2.446, 1.457, 20.21], [9.111, 2.927, 19.833], [4.952, 1.207, 19.924], [2.971, 4.787, 20.238], [0.853, 1.335, 23.877], [3.584, 6.294, 12.433], [6.103, 4.835, 23.875], [2.473, 8.381, 20.177], [8.491, 6.67, 15.05], [4.808, 8.444, 19.726], [9.903, 5.048, 17.294], [3.382, 1.029, 14.935], [8.774, 10.056, 14.551], [0.766, 7.332, 16.335], [4.694, 6.356, 16.149], [7.384, 4.994, 14.604], [0.778, 1.744, 13.963], [4.085, 10.003, 15.997], [2.099, 9.266, 14.941], [5.589, 3.309, 18.72], [5.066, 2.284, 14.506], [8.233, 3.121, 17.838], [5.576, 2.305, 10.63], [1.516, 6.469, 18.778], [4.003, 3.94, 13.799], [1.473, 4.429, 15.677], [5.594, 7.956, 16.751], [1.94, 0.177, 13.251], [0.114, 2.389, 16.859], [9.803, 4.516, 12.682], [0.53, 3.601, 14.144]]}, "structure_after_r2SCAN": {"cell_angstrom": [10.5, 10.5, 29.0], "elements": "O Si O Si O O O O O O Si O Si O O O O Si O Si O O O Si O O Si O O O O Si Si Si O O Si O Si O O O O O O O Si Si Si O Si O Si Si O Si O O O O Si O Si Si O O O O O O Si O O Hf O O Hf Hf Hf Hf O Hf O O Hf O Hf Hf Hf Hf O Hf O O O Hf O O Hf Hf O O O O O O O O O O O Hf Hf O O O O O Hf O Hf Hf O Hf Hf O O O Hf O O O O O O O Hf O O O O O O O O O O Hg O Zr Zr O Zr O O Zr O Hg O O O O Zr O O Zr", "tags": "0111001110100100101001000110011000001110001100011101000001111011111110112112122221121222211112211221122221221212112122212112111222211211111212111111111111111111111111", "positions_angstrom": [[3.092, 1.121, 7.489], [1.062, 9.196, 10.58], [5.466, 5.7, 9.43], [6.388, 8.32, 10.798], [2.183, 6.984, 5.698], [3.866, 6.94, 7.739], [1.795, 2.244, 9.474], [10.418, 8.162, 9.973], [3.721, 3.545, 10.765], [9.058, 6.115, 8.407], [2.407, 2.625, 10.928], [5.565, 9.463, 7.331], [1.804, 0.98, 8.455], [0.175, 5.555, 10.311], [3.583, 2.873, 5.675], [0.832, 9.074, 6.336], [7.262, 1.835, 10.116], [8.568, 6.41, 6.897], [1.722, 10.12, 9.389], [7.041, 9.083, 7.892], [3.903, 4.361, 7.972], [2.259, 8.289, 11.248], [1.005, 6.893, 8.01], [4.42, 4.039, 6.458], [9.868, 6.897, 6.007], [7.19, 6.916, 11.036], [5.671, 10.16, 13.009], [9.535, 0.22, 5.328], [8.294, 2.97, 7.958], [9.967, 1.145, 19.199], [5.649, 1.246, 12.74], [8.001, 0.454, 5.861], [0.483, 0.132, 6.063], [3.167, 1.306, 5.884], [6.786, 10.088, 5.123], [8.024, 4.979, 6.274], [4.723, 5.282, 13.014], [7.664, 4.481, 10.068], [10.312, 4.228, 11.142], [7.524, 7.674, 7.139], [7.779, 2.079, 5.682], [0.487, 0.898, 7.51], [7.007, 8.98, 9.479], [4.799, 8.026, 10.657], [7.997, 10.326, 7.39], [5.934, 3.531, 6.665], [3.774, 6.914, 6.094], [8.202, 3.018, 9.567], [2.251, 7.75, 15.588], [2.833, 1.336, 11.78], [7.532, 3.424, 6.606], [5.935, 4.86, 11.936], [3.947, 5.738, 8.845], [5.308, 9.598, 5.734], [4.627, 8.132, 5.382], [0.841, 7.464, 6.486], [4.285, 0.281, 5.316], [9.68, 3.041, 10.238], [6.667, 9.314, 12.035], [0.674, 10.028, 11.912], [9.308, 3.476, 16.496], [4.343, 5.45, 5.63], [10.395, 6.707, 9.195], [6.559, 5.499, 10.567], [1.232, 3.532, 11.747], [5.711, 6.114, 14.021], [3.244, 6.762, 14.836], [2.926, 6.161, 9.979], [6.0, 1.968, 16.202], [1.712, 0.873, 5.252], [3.436, 7.247, 11.085], [6.28, 10.057, 14.582], [3.518, 3.131, 21.497], [6.287, 8.23, 18.268], [2.592, 2.93, 17.715], [8.719, 8.377, 23.452], [0.926, 8.465, 18.09], [10.016, 3.126, 23.08], [2.104, 8.378, 21.979], [4.768, 3.126, 23.082], [6.239, 10.126, 21.69], [6.122, 1.437, 18.092], [4.566, 10.493, 17.503], [8.768, 6.626, 21.494], [8.681, 10.031, 19.343], [8.718, 1.379, 23.452], [10.015, 6.626, 23.08], [10.017, 10.125, 23.081], [7.353, 1.376, 21.976], [1.507, 4.684, 17.362], [0.331, 3.565, 18.846], [3.694, 3.044, 19.437], [9.077, 3.706, 14.914], [8.768, 10.125, 21.494], [3.47, 8.379, 23.455], [6.801, 4.91, 18.06], [6.889, 3.264, 13.784], [3.469, 4.883, 23.456], [2.103, 4.88, 21.98], [3.33, 6.697, 19.102], [7.774, 4.635, 19.77], [0.66, 4.877, 23.502], [3.469, 1.38, 23.454], [8.719, 4.878, 23.453], [0.99, 6.628, 21.691], [3.02, 8.124, 17.023], [8.769, 3.127, 21.494], [5.912, 8.376, 23.5], [9.387, 9.063, 17.007], [6.241, 3.126, 21.691], [7.178, 10.168, 17.874], [4.767, 10.126, 23.081], [1.061, 1.63, 18.127], [7.395, 8.547, 19.864], [5.911, 1.376, 23.503], [5.303, 6.328, 18.235], [0.99, 3.127, 21.693], [0.99, 10.128, 21.692], [7.354, 4.876, 21.976], [7.548, 1.47, 19.75], [2.102, 1.378, 21.98], [9.251, 6.864, 16.411], [3.337, 5.462, 17.2], [7.353, 8.377, 21.977], [3.489, 10.149, 19.311], [1.826, 10.292, 17.908], [6.553, 4.982, 16.035], [3.518, 10.128, 21.496], [4.766, 6.626, 23.08], [6.239, 6.626, 21.689], [3.519, 6.629, 21.496], [10.12, 8.701, 19.402], [4.148, 9.568, 13.112], [0.661, 8.377, 23.504], [7.749, 6.818, 17.726], [2.278, 1.452, 19.847], [9.034, 3.02, 19.526], [4.771, 1.246, 19.601], [2.844, 4.854, 19.798], [0.661, 1.376, 23.504], [3.686, 6.292, 12.345], [5.911, 4.875, 23.502], [2.25, 8.436, 19.748], [8.499, 6.694, 14.721], [4.65, 8.465, 19.365], [9.8, 5.001, 16.964], [3.691, 0.92, 14.814], [7.974, 9.536, 15.586], [0.733, 7.386, 16.031], [4.847, 6.255, 16.027], [7.585, 4.984, 13.937], [1.02, 1.569, 13.952], [4.28, 9.718, 15.685], [2.26, 9.235, 14.917], [5.464, 3.467, 18.552], [5.234, 2.344, 14.423], [8.105, 3.147, 17.562], [5.403, 2.462, 10.509], [1.329, 6.488, 18.404], [4.148, 4.008, 13.804], [1.354, 4.386, 15.347], [5.572, 8.145, 16.249], [2.177, 0.113, 13.212], [-0.082, 2.313, 16.542], [9.551, 4.501, 12.561], [0.463, 3.416, 13.961]]}, "run_times": ["melt and quench of 2 cells with the learned potential PET-MAD, 64 runs (166 atoms): 2,075 to 6,027 s each on 4 vCPUs (AMD EPYC, Intel Xeon).", "r²SCAN relaxation, 120 runs (166 atoms): 161 to 1,134 s each on 16 vCPUs (AMD EPYC, Intel Xeon).", "HSE06 single point, 3 runs (166 atoms): 475 to 554 s each on 16 vCPUs (AMD EPYC)."]}